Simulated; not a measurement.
{"formula": "PtCu5Zn6", "space_group": "Cmmm", "property": "relaxed structure and formation energy", "method": {"name": "r²SCAN", "program": "dft", "known_error": "On alloys and other crystals with few anions or none in our tests, it missed measured formation enthalpies by 0.05 eV per atom and volumes by 1.5% on average. Its competing phases and elements may have used any of our builds. Put on one zero, their energies agreed within 0.13 meV per atom in nine of ten, but about one magnetic run in fifty ended in another state."}, "notes": ["The values with spin–orbit coupling rest on a further run, with no atom moved. All the others leave it out.", "The hull is built from a list of measured and predicted phases of these elements, in the same method. Most of those were relaxed by a learned potential and then loosely by DFT, which in a few left the potential's cell as it was.", "In our tests the cohesive energies of 22 transition metals missed by 0.4 eV per atom on average, and a compound carries its elements' errors in proportion.", "The states at the Fermi level are averaged over about 0.1 eV.", "A label such as Cu1 counts that element's sites, in the structure's order.", "The formation energy is relative to fcc Pt, fcc Cu and hcp Zn."], "values": {"formation_energy_eV_per_atom": -0.192, "energy_above_hull_meV_per_atom": 17, "cohesive_energy_eV_per_atom": 3.02, "band_gap_eV": 0.0, "states_at_fermi_level_per_eV_per_atom": 0.26, "unenhanced_sommerfeld_coefficient_mJ_per_K2_per_mol_of_atoms": 0.62, "density_g_per_cm3": 9.78, "volume_Å3_per_atom": 12.8, "magnetic_order": "none", "formation_energy_with_spin_orbit_eV_per_atom": -0.187, "band_gap_with_spin_orbit_eV": 0.0, "states_at_fermi_level_with_spin_orbit_per_eV_per_atom": 0.27, "dimensions_of_bonding": 3, "is_polar": false, "nearest_neighbours_Å": {"Cu–Zn": 2.52, "Pt–Zn": 2.61}, "neighbours": {"Pt": "8 Zn at 2.61 Å and 4 Cu at 2.81 Å [cuboctahedron]", "Cu1": "8 Zn (4 at 2.53 and 4 at 2.57 Å) and 4 Cu at 2.80 Å [cuboctahedron]", "Cu2": "8 Zn (2 at 2.55, 4 at 2.59 and 2 at 2.63 Å), 2 Cu at 2.74 Å and 2 Pt at 2.81 Å [cuboctahedron]", "Cu3": "8 Zn (2 at 2.52 and 6 at 2.55 Å) and 4 Cu (2 at 2.76 and 2 at 2.80 Å) [cuboctahedron]", "Zn1": "6 Cu (2 at 2.53, 2 at 2.55 and 2 at 2.63 Å), 2 Pt at 2.61 Å and 4 Zn at 2.80 Å", "Zn2": "7 Cu at 2.52 to 2.59 Å, 1 Pt at 2.61 Å and 4 Zn (2 at 2.76 and 2 at 2.80 Å) [cuboctahedron]"}, "shortest_distances_of_other_pairs_Å": {"Pt–Pt": 3.93}, "lowest_mixture_of_other_formulas": [{"formula": "Cu3Zn", "space_group": "Pm-3m", "share_of_atoms": 0.439, "formation_energy_eV_per_atom": -0.076, "structure_is_by_analogy": true}, {"formula": "PtZn3", "space_group": "I4/mmm", "share_of_atoms": 0.333, "formation_energy_eV_per_atom": -0.441, "structure_is_from": "the Materials Project"}, {"formula": "Cu5Zn8", "space_group": "I-43m", "share_of_atoms": 0.228, "formation_energy_eV_per_atom": -0.126, "structure_is_from": "the Materials Project"}], "energy_above_that_mixture_meV_per_atom": 17}, "structure": {"cell": {"a": 3.933, "b": 11.829, "c": 6.606}, "sites": [["Pt", "2a", 0, 0, 0], ["Cu", "2d", 0, 0, 0.5], ["Cu", "4i", 0, 0.3307, 0], ["Cu", "4j", 0, 0.3317, 0.5], ["Zn", "4l", 0, 0.5, 0.2587], ["Zn", "8n", 0, 0.1684, 0.2543]], "relaxed_in": "r²SCAN", "before_relaxation": {"source": "a calculated one from the Alexandria database", "space_group": "P-1", "cell": {"a": 3.867, "b": 6.086, "c": 7.166, "alpha": 89.72, "beta": 89.38, "gamma": 72.18}, "sites": [["Pt", "1a", 0, 0, 0], ["Cu", "1b", 0, 0, 0.5], ["Cu", "2i", 0.3302, 0.3406, 0.0004], ["Cu", "2i", 0.3309, 0.3372, 0.4996], ["Zn", "2i", 0.1674, 0.6645, 0.7473], ["Zn", "2i", 0.1688, 0.6646, 0.2527], ["Zn", "2i", 0.4988, 0.9998, 0.2563]]}}, "notes_on_the_results": {"notes": ["DFT reaches this structure both by itself and after a learned potential has taken the relaxation's first steps. No distortion of lower symmetry was looked for, except any that an order of spins or orbitals brings, so the crystal may be unstable against one.", "The crystal's relaxation began in space group P-1 with 12 atoms in the primitive cell, and ended within 0.03 Å of the higher symmetry of space group Cmmm.", "Another structure of this formula, one from Alexandria in space group Immm, lies 3 meV per atom below the crystal, which counts as a tie, and has nearly the same volume.", "No lower state came from starting with parallel spins."]}, "run_times": {"relaxation_and_ground_state": ["The learned potential PET-MAD, first guess at the structure, which DFT may not use (12 atoms): 11 s on 4 vCPUs (AMD EPYC).", "r²SCAN single point, 2 runs (12 atoms, 60 k-points, spin-polarised): 22 to 23 s each on 4 vCPUs (Intel Xeon).", "r²SCAN single point, 3 runs (12 atoms, 216 k-points, light settings): from 4 s to 13 s (spin-polarised) on 16 vCPUs (Intel Xeon), summing to 27 s.", "r²SCAN relaxation, 4 runs (12 atoms): from 6 s (96 k-points, 4 steps) to 36 s (540 k-points, 5 steps) on 16 vCPUs, summing to 93 s.", "r²SCAN single point with band energies (12 atoms, 300 k-points, bands at 244 k-points): 34 s on 16 vCPUs (Intel Xeon).", "r²SCAN single point with density of states (12 atoms, 144 k-points, 1,152-point k-mesh for the density of states): 18 s on 16 vCPUs (Intel Xeon).", "r²SCAN+SOC single point with density of states (12 atoms, 144 k-points, 1,152-point k-mesh for the density of states): 58 s on 16 vCPUs (Intel Xeon).", "Together these used 65 vCPU-minutes."]}}